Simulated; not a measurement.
{"formula": "Nb2WFe", "space_group": "P4/mmm", "property": "plasma frequency and Fermi velocity", "method": {"name": "r²SCAN", "program": "The DFT code and BoltzTraP2 26.3.1", "known_error": "In our tests on 28 metals, its plasma frequencies missed the measured ones by 13% in the median and were mostly too high, most of all in the magnets Fe and FeSn, at 1.7 and 2.6 times the measured."}, "notes": ["BoltzTraP2 interpolated the bands from 288 irreducible k-points. The sums over the Fermi surface are at 300 K, without spin–orbit coupling. The plasma frequency is Drude's, unscreened. All electrons are taken to have one mean free path λ, which isn't calculated. Correlations that make electrons heavier are left out.", "These are the figures of the magnetic order that is given, and can change much with that order.", "The remaining notes are on the crystal's structure and ground state.", "r²SCAN puts the magnetic metals Cr, Fe and Co too low in energy beside many of their compounds, so one that has been made can seem unstable, most of all where that element is among its competing phases.", "r²SCAN can give a metal moments that are too large, or that the real one lacks, and can choose the wrong order."], "values": {"plasma_frequency_eV": 5.74, "rms_fermi_velocity_1e5_m_per_s": 5.32, "resistivity_times_mean_free_path_1e-16_ohm_m2": 8.97, "lowest_plasma_frequency_eV": 5.65, "highest_plasma_frequency_eV": 5.92, "resistivity_times_mean_free_path_along_best_axis_1e-16_ohm_m2": 8.61, "resistivity_times_mean_free_path_along_worst_axis_1e-16_ohm_m2": 9.17, "spin_polarisation_of_current_percent": -25}, "structure": {"cell": {"a": 3.197, "c": 6.223}, "sites": [["Nb", "2g", 0, 0, 0.2558], ["W", "1c", 0.5, 0.5, 0], ["Fe", "1d", 0.5, 0.5, 0.5]], "relaxed_in": "r²SCAN", "starting_structure": "a calculated one from the Alexandria database"}, "ground_state": {"method": "r²SCAN", "program": "dft", "energy_above_hull_meV_per_atom": 77, "magnetic_order": "ferromagnetic"}, "notes_on_the_results": {"notes": ["The plasma frequency is 5.65 eV in the ab plane and 5.92 along c, with a root mean square of 5.74.", "The resistivity times λ is 9.17 × 10⁻¹⁶ Ω m² in the ab plane and 8.61 along c, with a harmonic mean of 8.97.", "The mean plasma frequency is 3.51 eV for the majority spin and 4.55 eV for the minority spin, which add in squares. In these sums the two spins have 0.45 and 0.26 states per eV and atom, with root-mean-square velocities of 4.07 and 7.00 × 10⁵ m/s. With one relaxation time, the current's spin polarisation is 25%, in favour of the minority spin."]}, "run_times": {"this_property": ["r²SCAN single point with band energies, 3 runs (4 atoms, 3,600 k-points, spin-polarised): from 10 s (bands at 288 k-points) to 15 s (bands at 320 k-points) on 16 vCPUs (AMD EPYC), summing to 38 s.", "BoltzTraP2, band interpolation and Boltzmann transport, 2 runs (4 atoms, 14 bands): 15 s (126 irreducible k-points) and 16 s (288 irreducible k-points) on 4 vCPUs (AMD EPYC).", "Together these used 12 vCPU-minutes."]}}